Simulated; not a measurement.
{"what": "The least recoil energy that knocks Si off a surface, as in sputtering and in the ion step of plasma atomic layer etching", "surface": "bare 4H-SiC(11-20)", "kick": "It's given to the Si atom, along the outward normal.", "series": "Other records change the material, its ending, the modifier, its coverage, the kicked atoms or the angle.", "method": "Born–Oppenheimer molecular dynamics in plane-wave PAW DFT, with r²SCAN in VASP, a cutoff of 400 eV and no dipole correction. It has a shifted 2×2 mesh, Gaussian smearing of 0.08 eV, whose free energy it follows, and the PAW files C and Si.", "search": "The kicked atoms are given one common velocity, and the rest start still, at 0 K. Velocity Verlet moves them on VASP's forces, with no thermostat and a time step that keeps each move under about 0.1 Å. As bonds stretch, the electrons are solved again from spin-polarised starts, and a lower state is taken. A trial near the threshold then goes back to about where that state became the lower. The energy that it still gains is added to the outward motion of the kicked atoms and their ligands. A trial ends once the leading atom has turned back, or has come clear, with whatever it carries, by 2.5 Å more than the covalent radii's sum and at least 4 Å, or by 0.8 Å less once it's over the whole slab and pulled by under 0.2 eV/Å. One that does neither in 1.6 ps or 700 steps, or that nears the slab's next image, counts as not leaving. One that is clear counts as leaving if it has energy to spare. That is its kinetic energy along the normal, less the binding that remains and the numerical drift of the total energy, of which a hot molecule, or one with atoms that weren't kicked, is charged only its rise's share. The binding comes from the slab and the fragment calculated apart, each neutral and as it stands. Kicks are tried until one that takes it off and one that doesn't lie within 6%. That assumes that a stronger kick never does less, which can fail where the atom runs into others or can take them with it. Where that seemed likely, a weaker kick was tried too.", "limits": "This is one site and one direction, and counts only the first flight. What leaves is taken to be neutral, and the electrons stay in their lowest state that was found. Their total spin is free to change, which a real flight may be too quick for, and would then cost more. There are no vibrations, which would spread the threshold, and no spin–orbit coupling, which would lower it for a heavy open-shell atom. It isn't the ion energy at which sputtering begins, since an ion passes on only part of its energy, and that has to be turned outwards.", "check_against_measurements": "Three thresholds in r²SCAN were checked against electron-beam damage. A threshold's largest part is the energy to free an atom, which was checked by 24 elements' cohesive energies, without zero-point or spin–orbit terms. In r²SCAN those are a mean of 0.36 eV (6%) off, and the differences between elements 0.51 eV (25%), of which 94% have the right sign. The three thresholds meet the marks that were set beforehand, and those differences miss theirs, of 20%. Neither check has a surface of this sort, so it's unchecked.", "slab": "C₅₆Si₅₆, over 107 Å². The slab was cut from the bulk crystal, with 7 atomic layers and a bare, relaxed back. The lowest 3 are held. The best arrangements from annealing with the learned potential PET-MAD-S were at most 0.01 eV lower in DFT. Its lattice is r²SCAN+rVV10's, from our DFT code. Its free atoms were relaxed in r²SCAN in VASP, to a largest force of 0.03 eV/Å.", "threshold_in_r²SCAN": {"eV": 13.4, "between_eV": [13.27, 14.0], "found": "where the spare energy vanishes, by interpolation", "the_Si_leaves_just_above_it_as": "Si", "ratio_to_the_frozen_removal_energy": 1.22}, "the_kicked_atoms": {"about": "In r²SCAN, before the kick. Bonds are judged by distance, up to 1.25 times the covalent radii's sum, but none is counted between a compound's cations, and only one for an H on a non-metal. Bader's charges scatter by about 0.1 e between like atoms, and divide a bond between the host's own atoms unreliably.", "kicked_mass_Da": 28.1, "depth_of_the_Si_under_the_highest_atom_Å": 0.23, "bonds_to_the_rest_Å": {"Si–C": [1.76, 1.77, 1.85]}, "Bader_charges_e": {"the_kicked_Si": 2.59, "mean_of_the_atoms_that_hold_it": {"C": -2.63}}, "the_slab's_gap_on_these_k_points_eV": 1.39}, "frozen_removal_energy": {"about": "The energy to take the kicked atoms far away with every atom frozen, theirs and the slab's, as single points on the r²SCAN structure. The slab and the free atoms are each neutral, and each the lowest that a few starting spins led to. The other methods start from r²SCAN's electronic states, and only rVV10 has long-range dispersion. Nothing relaxes, so it's more than a desorption energy.", "eV": {"r²SCAN": 10.95, "r²SCAN+rVV10": 11.14, "PBEsol": 11.55, "RPBE": 10.21, "HSE06": 11.39}, "the_methods": "agree that it costs energy", "spread_eV": 1.34, "spread_%_of_r²SCAN's": 12.2, "moments_in_r²SCAN_μB": {"free Si": 2, "the slab that is left": 2.0}}, "trials_in_r²SCAN": [{"kick_eV": 13.27, "outcome": "Si comes clear, but would fall back", "after_fs": 134, "steps_calculated": 73, "highest_rise_Å": 4.4, "kinetic_energy_along_the_normal_eV": 0.05, "binding_that_remains_eV": 0.19, "spare_eV": -0.1, "gained_by_changes_of_spin_state_eV": 0.02, "drift_of_the_total_energy_%_of_the_kick": -0.3}, {"kick_eV": 14.0, "outcome": "Si leaves", "after_fs": 93, "steps_calculated": 59, "highest_rise_Å": 4.59, "kinetic_energy_along_the_normal_eV": 0.79, "binding_that_remains_eV": 0.15, "spare_eV": 0.67, "gained_by_changes_of_spin_state_eV": 0.03, "drift_of_the_total_energy_%_of_the_kick": -0.2}, {"kick_eV": 15.64, "outcome": "Si leaves", "after_fs": 70, "steps_calculated": 56, "highest_rise_Å": 4.61, "kinetic_energy_along_the_normal_eV": 2.67, "binding_that_remains_eV": 0.17, "spare_eV": 2.54, "gained_by_changes_of_spin_state_eV": 0.03, "drift_of_the_total_energy_%_of_the_kick": -0.2}], "the_slowest_flight_that_left": {"about": "In r²SCAN, after the kick of 14.0 eV. The rise, the kinetic energy and the pull are along the normal, for the centre of mass of the kicked atoms with any ligands that hung on them, less any that have broken away. Their moment is that within the PAW spheres, which hold only part of it.", "columns": ["fs", "rise_Å", "kinetic_energy_eV", "the_cell's_potential_energy_eV", "pull_back_eV_per_Å", "moment_μB"], "rows": [[5.59, 0.54, 12.6, 1.4, 3.93, 0.0], [11.55, 1.07, 10.84, 3.09, 4.27, 0.26], [16.89, 1.52, 9.57, 4.12, 3.59, 0.0], [23.88, 2.05, 7.2, 6.06, 4.98, 0.07], [32.11, 2.58, 4.71, 8.27, 4.35, 0.24], [42.21, 3.08, 2.82, 10.05, 3.11, 0.35], [54.75, 3.56, 1.64, 10.94, 1.8, 0.44], [69.74, 4.01, 1.07, 11.54, 0.79, 0.5], [90.53, 4.53, 0.8, 11.64, 0.31, 0.54]], "hardest_pull_eV_per_Å": 4.98, "at_a_rise_of_Å": 2.05, "as_Si_comes_clear": {"angle_from_the_normal_deg": 40, "kinetic_energy_of_its_sideways_motion_eV": 0.56, "kinetic_energy_of_the_slab_eV": 0.98, "largest_move_of_an_atom_of_the_slab_Å": 0.72}}, "least_energy_of_a_particle_that_could_give_the_kick": {"about": "By the kinematics of one elastic head-on collision, from the r²SCAN threshold. They hold only for one direct hit from behind the atom, as by an electron that has crossed a thin foil, and aren't thresholds for a plasma's ions.", "an_ion_eV": {"He": 30.6, "Ne": 13.7, "Ar": 13.8, "Kr": 17.8, "Xe": 23.0}, "an_electron_keV": 149.0}, "tests_of_the_method": {"The frozen removal energy in r²SCAN on a Γ-centred 3×3 mesh": {"eV": 10.95, "difference_eV": 0.0, "difference_%": 0.0}, "The frozen removal energy in r²SCAN with harder or semicore PAW files at 600 eV": {"eV": 11.0, "difference_eV": 0.04, "difference_%": 0.4}}, "structure": {"about": "In Å, with atoms counted from 0.", "cell": [[10.652, 0.0, 0.0], [0.0, 10.068, 0.0], [0.0, 0.0, 23.3]], "symbols": ["Si", "Si", "Si", "Si", "Si", "Si", "Si", "Si", "C", "C", "C", "C", "C", "C", "C", "C", "Si", "Si", "Si", "Si", "Si", "Si", "Si", "Si", "C", "C", "C", "C", "C", "C", "C", "C", "Si", "Si", "Si", "Si", "Si", "Si", "Si", "Si", "C", "C", "C", "C", "C", "C", "C", "C", "Si", "Si", "Si", "Si", "Si", "Si", "Si", "Si", "C", "C", "C", "C", "C", "C", "C", "C", "Si", "Si", "Si", "Si", "Si", "Si", "Si", "Si", "C", "C", "C", "C", "C", "C", "C", "C", "Si", "Si", "Si", "Si", "Si", "Si", "Si", "Si", "C", "C", "C", "C", "C", "C", "C", "C", "Si", "Si", "Si", "Si", "Si", "Si", "Si", "Si", "C", "C", "C", "C", "C", "C", "C", "C"], "positions": [[10.48, 9.95, 2.233], [5.154, 9.95, 2.233], [0.177, 4.915, 2.233], [5.503, 4.915, 2.233], [1.589, 7.452, 2.278], [6.915, 7.453, 2.278], [3.742, 2.418, 2.278], [9.068, 2.418, 2.278], [0.008, 8.21, 2.0], [5.334, 8.21, 2.0], [10.648, 3.176, 2.0], [5.322, 3.176, 2.0], [1.751, 5.72, 2.093], [7.077, 5.72, 2.093], [3.58, 0.686, 2.093], [8.906, 0.686, 2.093], [2.654, 0.008, 3.532], [7.98, 0.009, 3.532], [2.677, 5.042, 3.533], [8.003, 5.043, 3.533], [4.447, 7.553, 3.497], [9.773, 7.553, 3.496], [6.21, 2.519, 3.496], [0.884, 2.519, 3.496], [2.685, 8.198, 3.559], [8.012, 8.198, 3.559], [2.646, 3.164, 3.559], [7.971, 3.164, 3.558], [4.435, 5.669, 3.545], [9.761, 5.669, 3.545], [6.222, 0.635, 3.545], [0.896, 0.635, 3.545], [5.313, 10.055, 5.114], [10.639, 10.055, 5.114], [5.344, 5.021, 5.114], [0.018, 5.021, 5.114], [7.104, 7.542, 5.118], [1.778, 7.54, 5.117], [8.879, 2.507, 5.117], [3.553, 2.506, 5.117], [5.322, 8.167, 5.096], [10.648, 8.167, 5.095], [5.335, 3.133, 5.095], [0.009, 3.133, 5.095], [7.121, 5.649, 5.109], [1.795, 5.648, 5.109], [8.862, 0.615, 5.109], [3.536, 0.614, 5.109], [7.989, 10.065, 6.646], [2.662, 10.064, 6.646], [7.994, 5.03, 6.646], [2.668, 5.03, 6.646], [9.775, 7.546, 6.646], [4.449, 7.546, 6.646], [0.882, 2.512, 6.646], [6.208, 2.512, 6.646], [7.998, 8.178, 6.646], [2.671, 8.177, 6.646], [7.985, 3.143, 6.646], [2.659, 3.143, 6.646], [9.771, 5.651, 6.646], [4.445, 5.651, 6.646], [0.885, 0.617, 6.646], [6.212, 0.617, 6.646], [10.638, 10.055, 8.177], [5.312, 10.055, 8.177], [0.018, 5.021, 8.177], [5.344, 5.021, 8.177], [1.777, 7.54, 8.174], [7.103, 7.54, 8.175], [3.553, 2.506, 8.174], [8.879, 2.506, 8.174], [10.648, 8.166, 8.196], [5.322, 8.167, 8.196], [0.009, 3.132, 8.196], [5.335, 3.132, 8.196], [1.795, 5.648, 8.182], [7.121, 5.648, 8.182], [3.536, 0.614, 8.182], [8.862, 0.614, 8.182], [2.655, 0.008, 9.76], [7.98, 0.008, 9.76], [2.676, 5.042, 9.76], [8.002, 5.042, 9.76], [4.447, 7.552, 9.796], [9.772, 7.552, 9.796], [6.209, 2.518, 9.796], [0.884, 2.518, 9.796], [2.685, 8.197, 9.734], [8.011, 8.197, 9.734], [2.645, 3.163, 9.734], [7.971, 3.163, 9.734], [4.434, 5.668, 9.748], [9.759, 5.668, 9.748], [6.222, 0.634, 9.748], [0.897, 0.634, 9.748], [5.153, 9.948, 11.059], [10.479, 9.948, 11.057], [5.503, 4.914, 11.058], [0.177, 4.914, 11.058], [6.913, 7.451, 11.014], [1.587, 7.451, 11.013], [9.068, 2.417, 11.014], [3.742, 2.417, 11.014], [5.335, 8.21, 11.292], [0.009, 8.21, 11.291], [5.321, 3.176, 11.292], [10.647, 3.176, 11.292], [7.075, 5.72, 11.199], [1.749, 5.72, 11.199], [8.907, 0.686, 11.199], [3.581, 0.686, 11.199]], "held_atoms": [0, 1, 2, 3, 4, 5, 6, 7, 8, 9, 10, 11, 12, 13, 14, 15, 16, 17, 18, 19, 20, 21, 22, 23, 24, 25, 26, 27, 28, 29, 30, 31, 32, 33, 34, 35, 36, 37, 38, 39, 40, 41, 42, 43, 44, 45, 46, 47], "kicked_atoms": [96], "direction_of_the_kick": [0, 0, 1], "moves_of_over_0.2_Å_by_the_end_of_the_trial_at_14.0_eV": {"C 94": [0.12, 0.08, -0.16], "Si 96": [-1.22, -0.39, 4.59], "Si 100": [0.16, 0.05, 0.14], "Si 103": [0.08, 0.0, 0.19], "C 111": [-0.57, 0.19, 0.4]}}, "run_times": ["r²SCAN relaxation in VASP (112 atoms): 429 s on 32 vCPUs (Intel Xeon).", "single point in VASP (r²SCAN), 9 runs (111 to 112 atoms): 86 to 2,184 s each on 32 vCPUs (AMD EPYC, Intel Xeon).", "single points of a free atom or molecule in VASP, in several spin states (r²SCAN), 2 runs (1 atoms): 33 to 129 s each on 16 vCPUs (AMD EPYC).", "a leg of a r²SCAN trajectory in VASP, 10 runs (112 atoms): 1,283 to 4,967 s each on 32 vCPUs (AMD EPYC, Intel Xeon).", "single points in VASP (r²SCAN, r²SCAN+rVV10, PBEsol, RPBE), 2 runs (111 to 112 atoms): 142 to 527 s each on 32 vCPUs (AMD EPYC).", "single points of a free atom or molecule in VASP, in several spin states (r²SCAN, r²SCAN+rVV10, PBEsol, RPBE) (1 atoms): 51 s on 16 vCPUs (AMD EPYC).", "r²SCAN single point in VASP, with Bader's charges by critic2 (112 atoms): 145 s on 32 vCPUs (AMD EPYC).", "single points in VASP (r²SCAN, HSE06), 2 runs (111 to 112 atoms): 1,579 to 4,588 s each on 32 vCPUs (Intel Xeon).", "single points of a free atom or molecule in VASP, in several spin states (r²SCAN, HSE06) (1 atoms): 46 s on 16 vCPUs (AMD EPYC)."]}